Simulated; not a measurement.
{"formula": "HfNb2Mo", "space_group": "Immm", "property": "plasma frequency and Fermi velocity", "method": {"name": "r²SCAN", "program": "The DFT code and BoltzTraP2 26.3.1", "known_error": "In our tests on 28 metals, its plasma frequencies missed the measured ones by 13% in the median and were mostly too high, most of all in the magnets Fe and FeSn, at 1.7 and 2.6 times the measured."}, "notes": ["BoltzTraP2 interpolated the bands from 1173 irreducible k-points. The sums over the Fermi surface are at 300 K, without spin–orbit coupling. The plasma frequency is Drude's, unscreened. All electrons are taken to have one mean free path λ, which isn't calculated. Correlations that make electrons heavier are left out."], "values": {"plasma_frequency_eV": 5.88, "rms_fermi_velocity_1e5_m_per_s": 4.85, "resistivity_times_mean_free_path_1e-16_ohm_m2": 7.36, "lowest_plasma_frequency_eV": 5.16, "highest_plasma_frequency_eV": 6.83, "resistivity_times_mean_free_path_along_best_axis_1e-16_ohm_m2": 5.25, "resistivity_times_mean_free_path_along_worst_axis_1e-16_ohm_m2": 9.64}, "structure": {"cell": {"a": 3.293, "b": 4.716, "c": 9.394}, "sites": [["Hf", "2a", 0, 0, 0], ["Nb", "4j", 0.5, 0, 0.2677], ["Mo", "2c", 0.5, 0.5, 0]], "relaxed_in": "r²SCAN", "starting_structure": "a calculated one from the Alexandria database"}, "ground_state": {"method": "r²SCAN", "program": "dft", "energy_above_hull_meV_per_atom": 20, "magnetic_order": "none"}, "notes_on_the_results": {"notes": ["The plasma frequency is 6.83 eV along a, 5.51 along b and 5.16 along c, with a root mean square of 5.88. On their own k-mesh, these sums have 1.02 states per eV and atom at the Fermi level.", "The resistivity times λ is 5.25 × 10⁻¹⁶ Ω m² along a, 8.79 along b and 9.64 along c, with a harmonic mean of 7.36."]}, "run_times": {"this_property": ["r²SCAN single point with band energies, 4 runs (4 atoms, 648 k-points): from 13 s (bands at 171 k-points) to 19 s (bands at 438 k-points) on 4 vCPUs (AMD EPYC), summing to 59 s.", "r²SCAN single point with band energies (4 atoms, 648 k-points, bands at 1,173 k-points): 9 s on 16 vCPUs (AMD EPYC).", "BoltzTraP2, band interpolation and Boltzmann transport, 3 runs (4 atoms, 6 bands): from 9 s (438 irreducible k-points) to 12 s (1,173 irreducible k-points) on 4 vCPUs (Intel Xeon), summing to 31 s.", "Together these used 8.4 vCPU-minutes."]}}